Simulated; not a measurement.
{"formula": "Li2CaCeCl8", "space_group": "P-1", "property": "effective masses", "method": {"name": "r²SCAN+rVV10 without spin–orbit coupling or phonons, as the bare bands' conductivity masses, averaged over each edge's carriers at 300 K", "program": "The DFT code and BoltzTraP2 26.3.1"}, "notes": ["A carrier's mass is the harmonic mean over directions.", "The distance to the next band is the least at one k-point, among the states within 0.1 eV of the edge.", "A density-of-states mass gives the effective density of states at 300 K, and can lie under the conductivity mass where a band isn't parabolic.", "Values are capped at 50 mₑ. A heavier mass is only rough, and the interpolation's noise can make it far too light.", "Coordinates of k are in the reciprocal axes of the conventional cell.", "The remaining notes are on the crystal's structure and ground state.", "The gap of a halide in r²SCAN+rVV10 is typically 25 to 35% too narrow, by our tests."], "caution": "Some of these results are doubtful; see the notes after them.", "structure": {"cell": {"a": 6.347, "b": 6.451, "c": 8.212, "alpha": 73.3, "beta": 89.94, "gamma": 78.28}, "sites": [["Li", "2i", 0.4524, 0.3594, 0.1728], ["Ca", "1a", 0, 0, 0], ["Ce", "1b", 0, 0, 0.5], ["Cl", "2i", 0.1163, 0.2315, 0.6859], ["Cl", "2i", 0.1049, 0.2533, 0.2001], ["Cl", "2i", 0.3818, 0.7499, 0.5485], ["Cl", "2i", 0.3941, 0.7417, 0.058]], "relaxed_in": "r²SCAN+rVV10", "starting_structure": "a calculated one from the Alexandria database"}, "values": {"electron_mass_mₑ": "over 50", "electron_masses_by_direction_mₑ": {"at 3° from b": "over 50", "at 25° from a": "over 50", "at 18° from [1−11]": "over 50"}, "electron_density_of_states_mass_mₑ": 38, "effective_density_of_conduction_states_at_300_K_per_cm3": 5.8e+21, "conduction_bottom_at": "zone-boundary point k = (0.5, 0.5, 0)", "distance_to_the_next_conduction_band_eV": 0.13, "hole_mass_mₑ": 7.4, "hole_masses_by_direction_mₑ": {"at 15° from b": 3.3, "at 15° from the normal to the bc plane": 12, "at 4° from the normal to the ab plane": "over 50"}, "hole_density_of_states_mass_mₑ": 9.2, "effective_density_of_valence_states_at_300_K_per_cm3": 7e+20, "valence_top_at": "Γ", "distance_to_the_next_valence_band_eV": 0.08}, "ground_state": {"method": "r²SCAN+rVV10", "program": "dft", "energy_above_hull_meV_per_atom": 52, "magnetic_order": "none"}, "notes_on_the_results": {"notes": ["The conduction band comes within 0.02 eV of its bottom at Γ too.", "Electrons, whose edge lies at the zone-boundary point k = (0.5, 0.5, 0): 4600 mₑ at 3° from b, 19000 at 25° from a and 23000 at 18° from [1−11], with a harmonic mean of 9600. Their band comes within 0.02 eV of that edge at Γ, where the gap counts as direct. Their density-of-states mass, with all bands and valleys, is 37.8 mₑ. At the edge's own wavevector, the next band lies 0.15 eV higher. Among the states within 0.1 eV of the edge, that vertical distance falls to about 0.13 eV.", "Holes, whose edge lies at Γ: 3.28 mₑ at 15° from b, 11.5 at 15° from the normal to the bc plane and 75 at 4° from the normal to the ab plane, with a harmonic mean of 7.40. Their density-of-states mass, with all bands and valleys, is 9.16 mₑ. At the edge's own wavevector, the next band lies 0.34 eV lower. Among the states within 0.1 eV of the edge, that vertical distance falls to about 0.08 eV.", "The gap of these bands, 1.42 eV, is well under HSE06's with spin–orbit coupling, 2.66, so their edges may be other states than the real ones, or have other shapes.", "The conduction band may be cerium's 4f, which r²SCAN misplaces."], "on_the_method": {"known_error": "We have no test on bands as narrow as its electrons' and holes', whose masses depend strongly on the functional, and whose real carriers often hop as small polarons."}}, "run_times": {"this_property": ["r²SCAN+rVV10 single point with band energies, 4 runs (12 atoms, 40 k-points): from 6 s (bands at 99 k-points) to 20 s (bands at 320 k-points) on 16 vCPUs, summing to 49 s.", "r²SCAN+rVV10 single point with band energies (12 atoms, 40 k-points, bands at 1 k-point): 14 s on 4 vCPUs (Intel Xeon).", "BoltzTraP2, band interpolation and Boltzmann transport (12 atoms, 12 bands, 365 irreducible k-points): 6 s on 4 vCPUs (Intel Xeon).", "Together these used 14 vCPU-minutes."]}}